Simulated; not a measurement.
{"formula": "Ba2Pd6AuP", "space_group": "C2/m", "property": "optical response and colour of a metal", "method": {"name": "r²SCAN", "program": "dft", "known_error": "In our tests on 21 metals, its reflectance near 633 nm missed the measured one by 4 percentage points in the median, but by 19 to 28 in copper, TiN and AuAl₂, and in an earlier test by 38 in VN."}, "notes": ["The spectrum is that of independent particles, without local fields or spin–orbit coupling. The free electrons' damping isn't calculated, but taken as 0.1 eV. The transitions between bands are smeared by 0.1 eV, and their lifetimes, which would smooth peaks and dips, are left out.", "A reflectance is a flat surface's at normal incidence, and the colour is that of its mirror reflection in daylight. They and ε are means over polarisations. The film is free-standing and has that mean ε, and the sunlight is AM1.5G. The sphere is far smaller than the wavelength, and a value for a range is a mean over photon energy.", "The lowest plasmon is taken as the first energy at which ε₁ rises through zero with an ε₂ under 2, or under 5 if that zero is sharp."], "structure": {"cell": {"a": 11.579, "b": 5.682, "c": 8.208, "beta": 126.57}, "sites": [["Ba", "4i", 0.2745, 0, 0.8214], ["Pd", "4i", 0.254, 0, 0.3789], ["Pd", "8j", 0.0245, 0.2408, 0.3083], ["Au", "2a", 0, 0, 0], ["P", "2d", 0, 0.5, 0.5]], "relaxed_in": "r²SCAN", "starting_structure": "a calculated one from the Alexandria database"}, "values": {"unscreened_plasma_energy_of_free_electrons_eV": 2.31, "least_unscreened_plasma_energy_over_polarisations_eV": 1.59, "polarisation_of_plasmon_and_onset": "in the direction in which the crystal conducts best", "lowest_plasmon_eV": null, "interband_onset_eV": null, "reflectance_percent": {"450 nm": 48, "550 nm": 49, "633 nm": 51, "650 nm": 51}, "permittivity_at_633_nm": {"ε1": 2.5, "ε2": 19}, "interband_ε2": {"0.5 eV": 28, "0.75 eV": 17, "1 eV": 22, "1.25 eV": 22, "1.5 eV": 22, "2 eV": 18, "3 eV": 11, "5 eV": 5.1}, "colour_CIELAB": {"L*": 76, "a*": 1, "b*": 1, "C*": 1}, "sunlight_absorbed_by_an_opaque_piece_percent": 50, "daylight_through_a_10_nm_film_percent": 27, "width_of_hyperbolic_range_eV": 0.0, "absorption_of_a_small_sphere_in_water_um2_per_um3": {"400 to 700 nm": 17, "700 to 1350 nm": 5.0}, "mean_interband_ε2_from_800_to_2500_nm": 21}, "ground_state": {"method": "r²SCAN", "program": "dft", "energy_above_hull_meV_per_atom": 27, "magnetic_order": "none"}, "notes_on_the_results": {"notes": ["The free electrons' plasma energy is 2.31 eV (2.6 along b, 2.6 nearly perpendicular to the ab plane and 1.6 at 7° from a). The plasmon is given for light polarised in the direction in which the crystal conducts best. That polarisation's ε₁ first rises through zero at 0.64 eV, but with an ε₂ of 22 that is too damped to count as a plasmon. That polarisation has no plasmon up to 24 eV.", "Up to 8 eV, the mean ε₂ of the transitions between bands has a local peak of 25 at 1.1 eV. For light polarised in the direction in which the crystal conducts best, the ε₂ of the transitions between bands is already over 1 at 0.3 eV, the lowest energy that is looked at, so no onset is given.", "At 633 nm, by axis, ε is −1.3 + 20i at 19° from c, 3.8 + 20i at 56° from a and 5.1 + 17i along b. Depending on the polarisation, the reflectance runs from 47 to 54%, a contrast of 8 points by the unrounded values.", "The absorption of a small sphere of it in water has no strong, clear peak between 0.5 and 5 eV, but rises to 73 μm² per μm³ by 5 eV. The sphere's plasmon needs ε₁ near −3.5 and a small ε₂.", "From 6.85 eV to 8 eV, the highest that is looked at, ε₁ is negative for one polarisation and positive for another, and that is the widest of several such stretches. But to count as hyperbolic it has to be larger in size than ε₂ in both, and no such range is 0.05 eV wide. Within that stretch it comes nearest at 7.99 eV, where ε is −0.29 + 3.1i at 20° from c and 0.27 + 2.9i at 56° from a."]}, "run_times": {"this_property": ["r²SCAN single point with independent-particle optics (10 atoms, 288 k-points, 179 bands, k·p interpolation between the k-points): 39 s on 16 vCPUs (AMD EPYC)."]}}